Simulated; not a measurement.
{"material": "perovskite SrTiO₃ with 1 Ce for Ti in 4 formula units, stress-free", "wanted": "its permittivity, soft modes and gap, as a capacitor's dielectric", "series": ["perovskite SrTiO₃ with 1 M for Ti in 4 formula units, stress-free: M changes", "perovskite SrTiO₃ with n times 1 Ce for Ti, in the lowest arrangement found, stress-free: the share changes", "perovskite SrTiO₃ with n times 1 Ce for Ti, with its cations in a quasi-random order, stress-free: the share changes"], "method": "Plane-wave PAW DFT in VASP 6.6.1 (a patched build, r10), at 0 K and without spin, in a neutral periodic cell, Sr₄Ti₃CeO₁₂. It has a cutoff of 600 eV, mostly the GW potentials, a correction for Pulay stress, and 16 k-points, moved a quarter of a step off Γ. The learned potential PET-MAD searched for distortions from 34 shaken starts, and PBEsol relaxed its lowest minimum. Each functional relaxed the atoms and the lattice itself, and went on downhill wherever a vibration at Γ was unstable, alone or with a strain, whose stiffness was taken from the learned potential. So only distortions with this cell's period were tried. Force constants are by central differences: along all 57 directions in PBEsol, and along the soft and polar ones (14 in r²SCAN+rVV10 and 14 in the LDA) in the others, with PBEsol's between the rest. Optical permittivities and Born charges are by perturbation theory, which VASP doesn't have for meta-GGAs. So each permittivity that is labelled r²SCAN+rVV10 has that functional's structure and forces, but PBEsol's optical part and Born charges on that structure. For fields of 1 MV/cm, the atoms are relaxed at fixed strain under the field's forces on their zero-field Born charges, with the symmetry that the field leaves. Gaps are on a finer mesh through Γ. A hybrid's is for the r²SCAN+rVV10 structure, as PBEsol's gap there plus the hybrid's change from it on a coarse mesh. The dielectric-dependent hybrid is PBE0 with its share of exact exchange set to 1 over PBEsol's mean optical permittivity there.", "definitions": "Permittivities are relative and at fixed strain, for one domain with classical ions at 0 K, and have no part from moving walls, hopping defects or carriers. a, b and c are the conventional axes of the ideal perovskite structure, as this cell deforms them. Where it shears them, values along a, b and c are along the three perpendicular directions that lie nearest to them. A mean is a third of the trace. A numerical range is for every force constant being 0.1 eV/Å² stiffer or softer, and a permittivity is given as over a value where a direction that carries a dipole is too flat to resolve. The permittivity between two fields is the change in electric displacement over the change in field, each applied to the relaxed cell. An axis's soft mode is the lowest transverse vibration that gives at least a tenth of the ions' permittivity along it, or else the one that gives most. Where several give about a tenth, a slight change in the forces can change which that is. A negative frequency is an imaginary one. A polar distortion is one that allows a polarisation which the ions on their ideal sites wouldn't, and may be only a dopant's off-centring. Shifts are from the nearest ideal sites, less the anions' mean shift. Their polarisation has no part from the electrons, and includes that of the atoms that move around a dopant or vacancy, which isn't ferroelectricity. Space groups hold within 0.012 Å, and coordinations are Hoppe's effective ones. A cell's framework is the bonds of the cations on Ti's sites, up to 1.3 times each one's mean length. The cell counts as its phase while it keeps most of the ideal framework's bonds, gains few others, and keeps roughly its shape, so it may be tilted, distorted, or rebuilt around a dopant.", "known_errors": ["Against measurements, where the first method is judged by marks that were set beforehand. In these checks alone, a cell with any polar distortion counts as having a 1/ε of 0, since none of the measured crystals is ferroelectric.", "1/ε of titanates and KTaO₃ at room temperature, in r²SCAN+rVV10, PBEsol and the LDA: 5 values are off by a mean 46%, 61% and 32%, or with signs −43%, −61% and −12% (mark 20%). That misses. Scored again afterwards, with each polar cell's own permittivity: 5 values are off by a mean 36%, 42% and 32%, or with signs −33%, −41% and −12%.", "1/ε of rutile, titanates and BaZrO₃ under 50 K, in r²SCAN+rVV10, PBEsol and the LDA: 6 values are off by a mean 32%, 49% and 31%, or with signs −27%, −49% and −2.7% (mark 20%). That misses.", "1/ε between undoped oxides or their axes, in r²SCAN+rVV10, PBEsol and the LDA: 20 changes are off by 23%, 24% and 26% of their mean size (mark 50%); the sign is right in 20, 20 and 20 of 20 (mark 80%). That passes. Scored again afterwards, with each polar cell's own permittivity: 20 changes are off by 24%, 26% and 26% of their mean size; the sign is right in 20, 19 and 20 of 20.", "1/ε with doping or alloying, in rutile, perovskites and MgO, where Al in rutile has only a sign, in r²SCAN+rVV10, PBEsol and the LDA: 7 changes are off by 132%, 122% and 136% of their mean size (mark 50%); the sign is right in 8, 5 and 7 of 10 (mark 80%). That misses. Scored again afterwards, with each polar cell's own permittivity: 7 changes are off by 62%, 72% and 63% of their mean size; the sign is right in 8, 6 and 7 of 10.", "Whether a crystal, alloy or strained film is ferroelectric when cold, in r²SCAN+rVV10, PBEsol and the LDA: it's right in 17, 15 and 17 of 19 (mark 80%). That passes.", "SrTiO₃'s permittivity between ±1 MV/cm at room temperature, from a fit that is probably extrapolated, and which of two directions in rutile a field lowers more, in r²SCAN+rVV10, PBEsol and the LDA: 1 value is off by 39%, 54% and 17%, or with signs 39%, 54% and 17% (mark 30%); the sign is right in 1, 1 and 1 of 1 (mark 100%). That misses.", "Undoped oxides' soft modes at room temperature, in r²SCAN+rVV10, PBEsol and the LDA: 11 values are off by a mean 17%, 27% and 15%, or with signs −14%, −27% and −9% (mark 15%). That misses.", "Undoped oxides' lattice constants at room temperature, in r²SCAN+rVV10, PBEsol and the LDA: 12 values are off by a mean 0.2%, 0.3% and 1.2%, or with signs −0.2%, −0.3% and −1.2% (mark 0.5%). That passes.", "Undoped oxides' optical permittivity, which for the first method is PBEsol's on its structure, in r²SCAN+rVV10, PBEsol and the LDA: 7 values are off by a mean 15%, 16% and 15%, or with signs 15%, 16% and 15% (mark 10%). That misses.", "Undoped oxides' gaps, mostly optical ones, in HSE06, the dielectric-dependent hybrid, r²SCAN+rVV10, PBEsol and the LDA: 18 values are off by a mean 8%, 6%, 29%, 42% and 40%, or with signs −2.6%, 3.0%, −29%, −42% and −40% (mark 10%); 11 changes are off by 38%, 20%, 38%, 48% and 43% of their mean size (mark 50%); the sign is right in 10, 11, 10, 9 and 10 of 11 (mark 80%). That passes.", "Undoped SrTiO₃ is slightly ferroelectric here in r²SCAN+rVV10 and PBEsol, but not in the LDA, so a change that undoes this can raise its permittivity. The real crystal isn't polar even when cold, because of its ions' quantum motion, which is left out here.", "A ferroelectric cell's permittivity is that of one frozen domain. So a dopant or strain that makes it more polar can lower it here, and yet raise it at room temperature, by bringing the Curie point nearer. No such permittivity has a check against measurements.", "A finer k-mesh moved a soft mode's force constant by up to 0.1 eV/Å² in rutile, anatase and SrTiO₃, which is about 3% of a permittivity of 100, and 30% of one of 1,000. Equivalent axes can differ by as much. Four cases were repeated whole on finer meshes, which moved their gaps by under 1%.", "In the first 63 repeats in Quantum ESPRESSO, with other potentials, PBEsol's 1/ε differed by a median 3%. Soft crystals differed more: KTaO₃'s permittivity was about 330 here and 2,500 there, and BaO's 109 and 75.", "A doped cell is one arrangement, and not an average over them. So the arrangement, and the cell's shape, can decide the sign of a change, and of a trend with the share.", "The learned potential slightly favours polar forms. Of the first 135 cells that were searched again from another seed, two ended lower, by 1 and 4 meV per formula unit. "], "doubts": ["Some of these results are doubtful; see the notes after them."], "static_permittivity_along_a_b_c": {"r²SCAN+rVV10": [55.6, 54.2, 30.6], "PBEsol": [50.5, 48.8, 31.3], "LDA": [57.6, 54.8, 31.7]}, "mean_static_permittivity": {"r²SCAN+rVV10": 46.8, "PBEsol": 43.6, "LDA": 48.0}, "principal_static_permittivities": {"r²SCAN+rVV10": [29.7, 51.1, 59.5], "PBEsol": [30.1, 47.3, 53.3], "LDA": [30.4, 54.1, 59.6]}, "optical_permittivity_along_a_b_c": {"PBEsol on the r²SCAN+rVV10 structure": [5.62, 5.63, 5.3], "PBEsol": [5.57, 5.59, 5.28], "LDA": [5.68, 5.7, 5.37]}, "along a (the most polarisable axis in PBEsol)": {"static_permittivity's_numerical_range": {"r²SCAN+rVV10": [53.3, 59.2], "PBEsol": [48.5, 53.4], "LDA": [55.2, 60.4]}, "permittivity_between_fields_of_±1_MV_per_cm": {"r²SCAN+rVV10": 198, "PBEsol": 55.4, "LDA": 205}, "polarisation_gained_in_each_field_uC_per_cm2": {"r²SCAN+rVV10": [30.64, 4.18], "PBEsol": [5.7, 3.94], "LDA": [31.84, 4.27]}, "energy_stored_in_each_field_J_per_cm3": {"r²SCAN+rVV10": [3.85, 1.99], "PBEsol": [3.17, 1.91], "LDA": [7.62, 2.03]}}, "soft_mode_along_a_b_c_per_cm": {"r²SCAN+rVV10": [92, 192, 86], "PBEsol": [205, 104, 79], "LDA": [78, 192, 78]}, "its_share_of_the_ions'_permittivity": {"r²SCAN+rVV10": [0.12, 0.22, 0.12], "PBEsol": [0.11, 0.11, 0.24], "LDA": [0.11, 0.25, 0.25]}, "the_cell's_lowest_and_highest_optical_vibration_per_cm": {"PBEsol": [61, 778]}, "gap_eV": {"r²SCAN+rVV10": 2.66, "PBEsol": 2.43, "LDA": 2.28, "HSE06": 3.97, "dielectric-dependent hybrid": 4.07}, "dielectric-dependent_hybrid's_share_of_exact_exchange": 0.181, "space_group": {"r²SCAN+rVV10": "P1, with a polar distortion", "PBEsol": "P1, with a polar distortion", "LDA": "P1, with a polar distortion"}, "a_b_c_A": {"r²SCAN+rVV10": [3.974, 3.973, 4.104], "PBEsol": [3.97, 3.97, 4.094], "LDA": [3.927, 3.927, 4.055]}, "angles_deg": {"r²SCAN+rVV10": [90.1, 89.8, 89.9], "PBEsol": [90.0, 89.8, 89.9], "LDA": [90.2, 89.7, 89.7]}, "volume_per_formula_unit_A3": {"r²SCAN+rVV10": 64.81, "PBEsol": 64.52, "LDA": 62.53}, "mean_polar_shift_of_Ti_along_a_b_c_A": {"r²SCAN+rVV10": [-0.07, 0.075, 0.147], "PBEsol": [-0.081, 0.087, 0.157], "LDA": [-0.067, 0.074, 0.148]}, "polarisation_of_the_ions'_shifts_by_formal_charges_uC_per_cm2": {"r²SCAN+rVV10": 21.5, "PBEsol": 25.0, "LDA": 23.3}, "mean_angle_at_the_anions_that_join_octahedra_deg": {"r²SCAN+rVV10": 161.3, "PBEsol": 160.0, "LDA": 159.9}, "what_explains_them_in_r²SCAN+rVV10": {"by_element": {"Sr": {"mean_bond_A": 2.711, "shortest_bond_A": 2.494, "coordination": 9.3, "largest_shift_A": 0.25, "mean_PBEsol_born_charge_along_a_b_c_e": [2.5, 2.5, 2.6]}, "Ce": {"mean_bond_A": 2.2, "shortest_bond_A": 2.174, "coordination": 6.0, "largest_shift_A": 0.06, "mean_PBEsol_born_charge_along_a_b_c_e": [5.83, 5.83, 5.7]}, "Ti": {"mean_bond_A": 1.933, "shortest_bond_A": 1.807, "coordination": 5.2, "largest_shift_A": 0.23, "mean_PBEsol_born_charge_along_a_b_c_e": [6.33, 6.34, 5.55]}, "O": {"largest_shift_A": 0.56, "mean_PBEsol_born_charge_along_a_b_c_e": [-2.9, -2.91, -2.73]}}, "framework's_bonds": {"ideal": 24, "lost": 0, "new": 0}, "valence_edge": {"over_the_mean_potential_at_the_oxygen_cores_eV": 121.97, "elements'_shares": {"O": 0.84, "Ce": 0.13}}, "conduction_edge": {"over_the_mean_potential_at_the_oxygen_cores_eV": 124.63, "elements'_shares": {"Ce": 0.99}}}, "changes": {"from": "perovskite SrTiO₃, stress-free", "1000 over the mean static permittivity": {"r²SCAN+rVV10": 19.9, "PBEsol": 19.9, "LDA": 19.3, "methods_agree_on_the_sign": "yes"}, "the permittivity between fields of ±1 MV/cm along the most polarisable axis": {"r²SCAN+rVV10": -41.0, "PBEsol": -211.6, "LDA": 10.0, "methods_agree_on_the_sign": "no"}, "the gap, in eV": {"r²SCAN+rVV10": 0.28, "PBEsol": 0.31, "LDA": 0.3, "HSE06": 0.48, "dielectric-dependent hybrid": 0.65, "methods_agree_on_the_sign": "yes"}}, "r²SCAN+rVV10_structure": {"cell_A": [[3.979, 3.977, 0.003], [3.97, -3.968, 0.011], [-0.014, 0.008, -8.209]], "fractional_positions": {"Sr": "0.9980 0.9944 0.4764; 0.9969 0.9827 0.0113; 0.5033 0.5016 0.4771; 0.5037 0.4779 0.0091", "Ce": "0.0014 0.5002 0.7494", "Ti": "0.0019 0.4816 0.2499; 0.5026 0.0002 0.7273; 0.4964 0.9831 0.2351", "O": "0.9575 0.5130 0.4822; 0.0456 0.5085 0.0209; 0.3322 0.3015 0.7316; 0.5416 0.9958 0.5039; 0.2466 0.2522 0.2750; 0.4551 0.0094 0.0175; 0.2034 0.8359 0.7330; 0.2541 0.7539 0.2724; 0.7860 0.1822 0.7818; 0.6757 0.7144 0.7780; 0.7505 0.2546 0.2362; 0.7476 0.7569 0.2319"}}, "notes_on_the_results": {"doubts": ["In r²SCAN+rVV10 and the LDA a field of 1 MV/cm seems to switch the cell to another polarisation or form, which may even lie slightly lower, so the permittivity between the fields includes that jump, and may not be reversible.", "In r²SCAN+rVV10, PBEsol and the LDA the cell is polar, so its permittivity may be a frozen ferroelectric's, and far from that at room temperature."]}, "run_times": ["a search with the learned potential PET-MAD (20 atoms): 95 s on 16 vCPUs (Intel Xeon).", "PBEsol relaxation in VASP, 2 runs (20 atoms): 182 to 269 s each on 16 vCPUs (AMD EPYC).", "PBEsol forces on displaced atoms in VASP, 7 runs (20 atoms): 1,011 to 1,533 s each on 16 vCPUs (AMD EPYC, Intel Xeon).", "r²SCAN+rVV10 relaxation in VASP (20 atoms): 1,246 s on 16 vCPUs (AMD EPYC).", "PBEsol permittivity and Born charges by perturbation theory in VASP, 2 runs (20 atoms): 2,268 to 3,348 s each on 16 vCPUs (AMD EPYC, Intel Xeon).", "r²SCAN+rVV10 forces on displaced atoms in VASP, 6 runs (20 atoms): 767 to 1,642 s each on 16 vCPUs (AMD EPYC).", "r²SCAN+rVV10 relaxation under constant forces in VASP, 10 runs (20 atoms): 589 to 1,713 s each on 16 vCPUs (AMD EPYC, Intel Xeon).", "r²SCAN+rVV10 levels on a fine mesh in VASP (20 atoms): 569 s on 16 vCPUs (AMD EPYC).", "PBEsol relaxation under constant forces in VASP, 2 runs (20 atoms): 405 to 753 s each on 16 vCPUs (AMD EPYC).", "PBEsol levels on a fine mesh in VASP, 2 runs (20 atoms): 314 to 423 s each on 16 vCPUs (AMD EPYC).", "LDA relaxation in VASP (20 atoms): 414 s on 16 vCPUs (AMD EPYC).", "LDA forces on displaced atoms in VASP, 3 runs (20 atoms): 289 to 967 s each on 16 vCPUs (AMD EPYC, Intel Xeon).", "LDA permittivity and Born charges by perturbation theory in VASP (20 atoms): 822 s on 16 vCPUs (Intel Xeon).", "LDA relaxation under constant forces in VASP, 3 runs (20 atoms): 287 to 1,275 s each on 16 vCPUs (AMD EPYC).", "LDA levels on a fine mesh in VASP (20 atoms): 300 s on 16 vCPUs (AMD EPYC).", "HSE06 single point in VASP (20 atoms): 568 s on 32 vCPUs (AMD EPYC).", "dielectric-dependent hybrid single point in VASP (20 atoms): 385 s on 32 vCPUs (AMD EPYC)."]}